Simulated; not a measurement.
{"formula": "V0.875Ge0.125O2", "space_group": "Pmma", "property": "random alloy", "of": {"alloy": "V1-xGexO2", "x": 0.125}, "method": {"name": "r²SCAN+U (U = 1 eV on V) on a special quasirandom cell of 48 atoms, at 0 K and without the entropy of mixing; the gap is HSE06's without spin–orbit coupling, from that cell's highest filled level to its lowest empty one", "program": "The DFT code, and icet 4.0 for the arrangement", "known_error": "In our tests on seven magnetic oxides of Ti or V, HSE06's gap was 0.9 to 2.2 eV wider than the measured one."}, "notes": ["The gap is that of one small arrangement, whose outermost levels may lie on a few atoms, so it can differ in a larger cell.", "In our tests two codes' mixing energies differed by up to 1.3 meV per atom, which here would be 0.04 eV in the interaction parameter.", "HSE06 can hold up the moments of an open d shell, and open a false gap in a compound that is really a metal, or make a real gap far too wide.", "r²SCAN+U can choose the wrong magnetic order for an end member, or give one to a crystal that really has none.", "The cell holds only 2 Ge atoms, so it is a rough stand-in for a random alloy.", "The distances are means over each shared site's 6 nearest atoms in the structure that is given, and leave out any bond that the cell has formed since.", "Ge could take 2 kinds of site, and which it prefers wasn't sought.", "The formation energy is relative to V's fitted energy, diamond Ge and O₂'s fitted energy.", "Our list of phases has no other structure of this formula, so none was compared."], "caution": "Some of these results are doubtful; see the notes after them.", "structure": {"cell": {"a": 6.299, "b": 2.974, "c": 6.266}, "sites": [[{"V": 0.875, "Ge": 0.125}, "2e", 0.25, 0, 0.2474], [{"V": 0.875, "Ge": 0.125}, "2f", 0.25, 0.5, 0.7478], ["O", "2e", 0.25, 0, 0.5489], ["O", "2e", 0.25, 0, 0.9497], ["O", "4j", 0.0497, 0.5, 0.2498]], "relaxed_in": "r²SCAN+U", "starting_structure": "one between the relaxed VO2 and GeO2, both begun in the structure of VO2, which is a calculated one from the Materials Project"}, "values": {"band_gap_eV": 1.95, "mixing_energy_meV_per_atom": -0.4, "interaction_parameter_eV_per_shared_site": -0.01, "formation_energy_eV_per_atom": -2.39, "net_spin_moment_μB_per_atom": 0.29, "mean_sizes_of_spin_moments_in_atomic_spheres_μB": {"V": 0.83}, "density_g_per_cm3": 4.85, "volume_Å3_per_atom": 9.78, "volume_above_vegards_law_percent": -0.1, "mean_lengths_of_the_given_structures_bonds_Å": {"V–O": 1.93, "Ge–O": 1.9}}, "ground_state": {"method": "r²SCAN+U", "program": "dft", "energy_above_hull_meV_per_atom": 3}, "notes_on_the_results": {"notes": ["The cell didn't keep the structure that is given, since the atoms of one kind of site moved 0.10 Å together, so its values are those of a distorted form.", "Among measured and predicted phases the hull is of VO2 (Pbca) and Ge2VO6 (P4_2/mnm), and lies 3 meV per atom below the end members in this structure, from which the mixing energy is taken.", "The cell's spins were started in the ferromagnetic order that was found for VO2, with its ions' orbitals filled as in the end members. No other start was tried, so a lower state may exist, and a real alloy's spins may be disordered. The mixing energy is taken from each end member's own lowest state, which for GeO2 has no moments.", "A U can give moments to a compound with one d electron that really has none, as it does the metal SrVO₃, and VO₂, whose ions really pair. An end member here has similarly small moments, so the alloy's values may share that doubt.", "The structure is the supercell's average, in VO2's symmetry, and the atoms lie up to 0.10 Å from its sites. A learned potential took the relaxation's first steps, and DFT finished it."]}, "run_times": {"this_property": ["r²SCAN+U single point, 25 runs: from 2 s (6 atoms, 300 k-points, light settings) to 67 s (24 atoms, 100 k-points, spin-polarised, light settings) on 4 vCPUs, summing to 8.5 min.", "r²SCAN+U single point, 8 runs (spin-polarised): from 7 s (24 atoms, 80 k-points, light settings) to 5.7 min (48 atoms, 84 k-points) on 16 vCPUs (AMD EPYC), summing to 7.5 min.", "r²SCAN+U search for the lowest filling of the orbitals, 2 runs (spin-polarised, light settings): 24 s (24 atoms, 18 k-points) and 33 s (6 atoms, 54 k-points) on 4 vCPUs (AMD EPYC).", "r²SCAN+U relaxation, 3 runs (6 atoms): from 16 s (648 k-points, 6 steps) to 26 s (300 k-points, spin-polarised, 7 steps) on 4 vCPUs (AMD EPYC), summing to 60 s.", "r²SCAN+U relaxation, 4 runs (spin-polarised): from 27 s (12 atoms, 160 k-points, 6 steps) to 12 min (48 atoms, 50 k-points, 7 steps) on 16 vCPUs (AMD EPYC), summing to 17 min.", "r²SCAN+U single point with band energies, 5 runs (spin-polarised): from 15 s (12 atoms, 330 k-points, bands at 197 k-points) to 12 min (48 atoms, 84 k-points, bands at 77 k-points) on 16 vCPUs (AMD EPYC), summing to 27 min.", "r²SCAN+U single point with band energies (12 atoms, 330 k-points, bands at 7 k-points, spin-polarised): 56 s on 4 vCPUs (AMD EPYC).", "The learned potential PET-MAD, first guess at the structure, which DFT may not use (24 atoms): 11 s on 4 vCPUs (Intel Xeon).", "r²SCAN single point, 4 runs: from 5 s (6 atoms, 648 k-points) to 26 s (24 atoms, 168 k-points) on 4 vCPUs (AMD EPYC), summing to 79 s.", "r²SCAN relaxation, 2 runs (24 atoms, 42 k-points): 9 s (4 steps) and 16 s (7 steps) on 16 vCPUs (AMD EPYC).", "r²SCAN relaxation, 2 runs (24 atoms): 20 s (30 k-points, 2 steps) and 80 s (36 k-points, 9 steps) on 4 vCPUs (AMD EPYC).", "r²SCAN single point with band energies, 2 runs (6 atoms, 648 k-points): 5 s (bands at 3 k-points) and 6 s (bands at 118 k-points) on 4 vCPUs (AMD EPYC).", "The learned potential PET-OMat, relaxations of the shaken end members, with the choice of their supercell (48 atoms): 20 s on 4 vCPUs (Intel Xeon).", "icet and the learned potential PET-OMat, search for a special quasirandom structure, and its relaxation to start DFT from (48 atoms): 27 s on 4 vCPUs (AMD EPYC).", "r²SCAN+U relaxation, unconverged, 3 runs (48 atoms, 50 k-points, spin-polarised, 6 steps): 9.6 to 9.8 min each on 16 vCPUs (AMD EPYC), summing to 29 min.", "HSE06 single point with band energies (48 atoms, 24 k-points, bands at 2 k-points, spin-polarised): 32 min on 32 vCPUs (AMD EPYC).", "Together these used 40 vCPU-hours.", "Its runs, timed or not, include those on its pure end members."]}}